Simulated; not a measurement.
{"formula": "AuCl3", "space_group": "P2_1/c", "property": "relaxed structure and ground state", "method": {"name": "LDA", "program": "dft", "in_general": "The crystal is relaxed with density functional theory in a plane-wave PAW code, using LDA, the local density approximation, with spin. DFT starts from a learned potential's guess (PET-MAD or PET-OMat) where that lies near the starting structure, and from the starting structure too where the guess goes far. A few collinear magnetic orders are tried wherever a moment survives, and the relaxation keeps the starting symmetry unless such an order lowers it. All this is at 0 K, for perfectly ordered crystals, without zero-point energy, spin–orbit coupling, a Hubbard U or long-range dispersion forces.", "caveats": ["Its PAW files were made for PBE, and in tests two programs' LDA formation energies typically differed by 0.01 eV per atom, and by 0.02 in oxides."]}, "structure": {"cell": {"a": 6.133, "b": 10.66, "c": 6.429, "beta": 115.16}, "sites": [["Au", "4e", 0.0438, 0.0894, 0.2372], ["Cl", "4e", 0.203, 0.6572, 0.1076], ["Cl", "4e", 0.2756, 0.0082, 0.062], ["Cl", "4e", 0.3612, 0.1801, 0.522]], "relaxed_in": "LDA", "starting_structure": "a measured one from the Crystallography Open Database", "before_relaxation": {"space_group": "P2_1/c", "cell": {"a": 6.57, "b": 11.04, "c": 6.44, "beta": 113.3}, "sites": [["Au", "4e", 0.0415, 0.0868, 0.2337], ["Cl", "4e", 0.18, 0.662, 0.105], ["Cl", "4e", 0.258, 0.003, 0.059], ["Cl", "4e", 0.335, 0.169, 0.509]]}}, "values": {"volume_Å3_per_atom": 23.78, "density_g_per_cm3": 5.3, "formation_energy_eV_per_atom": -0.456, "band_gap_eV": 0.96, "least_direct_gap_eV": 1.06, "magnetic_order": "none"}, "measured": ["Measured at an unlisted temperature: a = 6.570 Å, b = 11.040 Å, c = 6.440 Å and β = 113.30° (Clark et al., Acta Crystallographica, 1958; COD 2310075). The relaxed volume is 11.3% smaller. In the measured cell, the relaxed fractional coordinates put every atom within 0.21 Å of its measured place."], "notes_on_the_results": {"notes": ["Relaxed AuCl₃: space group P2_1/c, 16 atoms in the primitive cell, 23.78 Å³ per atom, 5.30 g/cm³", "Neighbours: Au has 4 Cl at 2.25 to 2.33 Å [AuCl₄ square, angles 85 to 93°]. Cl1 has 1 Au at 2.26 Å. Cl2 has 2 Au at 2.32 and 2.33 Å (95° apart). Cl3 has 1 Au at 2.25 Å. The shortest Au–Au distance is 3.44 Å.", "The strongest bonds, judged by their lengths, form separate Au₂Cl₆ groups, and the shortest contact between those is Cl–Cl at 3.13 Å.", "DFT ends in this structure both from the starting structure and from a learned potential's guess.", "Formation energy: −0.456 eV per atom, from fcc Au (space group Fm-3m) and Cl₂ molecules.", "Magnetism: no moments survive from a start with parallel spins.", "Band gap (LDA): 0.96 eV, indirect, from the zone-boundary point k = (0.5, 0, 0) to a point near k = (0.56, 0, −0.36). The least direct gap is 1.06 eV, at the zone-boundary point k = (0.5, 0, 0). Here k is in the reciprocal axes of the conventional cell."]}, "run_times": {"this_calculation": ["LDA single point, 2 runs (16 atoms, spin-polarised): 13 s (24 k-points) and 15 s (32 k-points) on 4 vCPUs (AMD EPYC).", "LDA relaxation, 3 runs (16 atoms): from 14 s (18 k-points, 6 steps) to 34 s (32 k-points, 11 steps) on 4 vCPUs (AMD EPYC), summing to 65 s.", "LDA relaxation, 2 runs (16 atoms, 2 steps): 7 s (108 k-points) and 9 s (48 k-points) on 16 vCPUs.", "LDA single point with band energies, 2 runs (16 atoms, 60 k-points): 6 s (bands at 46 k-points) and 19 s (bands at 126 k-points) on 16 vCPUs.", "LDA single point with band energies (16 atoms, 60 k-points, bands at 10 k-points): 11 s on 4 vCPUs (AMD EPYC).", "Together these used 18 vCPU-minutes."]}}